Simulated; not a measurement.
{"material": "amorphous SiO₂/largely crystalline HfO₂ with an oxide layer of 50% Na and 50% Zr", "family": "dipole layers between amorphous silica and largely crystalline hafnia", "design": {"dopant": "Zr", "codopant": "Na", "share": 50}, "added_cations_1e14_per_cm2": {"Na": 3.63, "Zr": 3.63}, "method": "Learned potentials made this structure. NEP89 quenched the two films, and PET-MAD relaxed them, and then, with every mass set to 25 u, melted the middle of the stack at 5000 K, held it at 3200 K for 4.5 ps, cooled it to 1400 K in 9 ps and then to 100 K, and relaxed it. r²SCAN at 500 eV (PAW, Γ point, dipole correction) then relaxed it for up to 12 steps, towards 0.12 eV/Å. Atoms tagged 0 stayed where the potentials put them, and those tagged 2 moved as one body. The undoped stacks' and crystalline oxides' values were calculated beforehand in the DFT code, with the same PAW files. A threshold shift is the vacuum step of a blank, which is the same stack with a layer of HfO₂, less this stack's.", "check_against_measurements": "This method missed its check: for six elements, differences between mean shifts were 0.32 V off, where 0.25 was allowed and predicting no change gives 0.44. That supports a large change's direction, and not its size. The other quantities are unchecked. No measured shift was compared for Na. No measured shift was compared for Zr.", "limits": "There is no silicon channel, gate metal or fixed charge, and the layer was put at the interface by hand. The potentials have no explicit long-range electrostatics. PET-MAD's energies favour large dipoles more than r²SCAN's do, so it probably exaggerates differences between layers. The slab's free faces can set its gap. The melt's height is fixed by an assumed volume for each oxide, which the added thickness mostly repeats.", "note": "This is one small glass. Its step scatters from glass to glass by 0.6 to 1.2 V, depending on the layer, so only the mean of many is a prediction. A state's shares are as the DFT code divides it among the atoms, and another division would give other shares.", "zero_of_the_shifts": "The blank only adds HfO₂ to HfO₂, which should shift nothing, yet its vacuum step lies 0.26 ± 0.05 V from that of the stack with no layer, for an unknown cause. So the zero of these shifts is unsure by about that much, and those from the blank were mostly more negative than the measured ones.", "threshold_shift_of_all_cells_V": {"mean": -0.966, "standard_error": 0.083, "cells": 127, "mean_from_the_stack_with_no_layer": -0.701}, "r2SCAN": {"vacuum_step_hafnia_less_silica_eV": -1.372, "slab_gap_eV": 3.68, "highest_filled_state_shares": {"O": 0.94, "Si": 0.05, "Hf": 0.0, "Zr": 0.0, "Na": 0.01}, "lowest_empty_state_shares": {"O": 0.4, "Si": 0.0, "Hf": 0.56, "Zr": 0.03, "Na": 0.0}, "threshold_shift_V": -0.523, "largest_force_left_eV_per_angstrom": 0.103, "dopants": {"Na": {"effective_coordination_number": 3.46, "oxygen_bond_angstrom": 2.37, "share_of_its_oxygens_on_Si": 0.73, "share_of_its_oxygens_on_Hf": 0.4}, "Zr": {"effective_coordination_number": 5.51, "oxygen_bond_angstrom": 2.097, "share_of_its_oxygens_on_Si": 0.26, "share_of_its_oxygens_on_Hf": 0.68}}, "Si_O_Si_bridges": 42, "oxygens_on_one_Si": 12, "O_O_bonds": 0}, "structure_from_the_learned_potentials": {"cell_angstrom": [10.5, 10.5, 29.0], "elements": "O O O O Si Si O Si Si Si Si O O Si O O O O Si O O O Si O O O Si Si O Si Si Si Si O O O O Si O O O Si O Si O O O O Si O O O O O O Si Si O Si O O O O O Si O O O O Si O O Hf O O O O O O O O O O O O O O Hf O Hf O Hf O O Hf O O O O O Hf Hf O Hf O O O O O Hf O Hf Hf Hf O Hf O Hf O Hf O O O O O O Hf Hf Hf O Hf O O O Hf Hf Hf O O O O Hf Hf O Zr Zr O Na Zr O O Na Na Na O Zr O O O O O O", "tags": "111001101011111101001001001001000101011101111011100000110100111010100101112111121122211222112212121121212222222112221212121211122212112121121112111111111111111111", "positions_angstrom": [[1.509, 3.93, 11.23], [0.906, 6.34, 13.355], [1.914, 3.885, 13.984], [1.158, 9.436, 7.522], [10.282, 9.322, 8.329], [4.798, 5.09, 12.724], [3.151, 9.436, 19.841], [3.871, 9.848, 6.837], [2.336, 3.372, 12.518], [7.702, 5.45, 6.788], [4.125, 0.101, 9.699], [4.656, 6.261, 11.564], [0.74, 6.373, 10.793], [0.717, 6.486, 14.971], [3.454, 0.162, 13.792], [9.789, 0.225, 12.319], [6.388, 6.367, 6.589], [1.94, 1.796, 12.46], [8.786, 3.986, 9.181], [4.925, 8.612, 6.667], [10.288, 4.537, 9.293], [4.45, 1.598, 9.158], [5.206, 7.167, 7.35], [7.305, 0.325, 14.419], [5.641, 7.363, 8.915], [8.546, 9.056, 5.749], [6.607, 9.348, 14.248], [4.771, 2.083, 7.645], [7.656, 3.997, 6.054], [1.099, 4.977, 10.07], [1.164, 9.407, 5.911], [3.706, 4.853, 8.245], [9.131, 0.048, 6.152], [4.896, 4.951, 9.374], [3.899, 6.18, 7.309], [7.906, 3.918, 10.559], [9.299, 10.493, 7.781], [7.642, 5.077, 11.64], [7.646, 0.479, 11.088], [6.438, 4.584, 12.708], [9.624, 7.906, 7.868], [0.037, 9.482, 11.595], [7.02, 6.297, 10.784], [8.871, 1.443, 11.613], [5.436, 9.946, 10.328], [0.422, 7.996, 5.503], [3.07, 0.264, 10.89], [6.099, 9.289, 12.708], [5.532, 6.268, 10.14], [3.931, 3.467, 7.413], [6.352, 2.299, 7.513], [4.395, 0.877, 6.602], [0.125, 0.099, 5.445], [2.744, 9.601, 5.652], [9.83, 8.103, 12.071], [2.584, 0.293, 12.467], [9.46, 7.758, 6.232], [1.487, 9.58, 12.338], [7.792, 2.586, 6.859], [8.871, 6.288, 6.012], [9.697, 2.146, 10.489], [5.608, 1.344, 12.389], [9.057, 5.569, 12.312], [8.246, 1.367, 5.87], [6.202, 0.039, 11.647], [8.867, 2.793, 8.07], [3.888, 3.809, 12.25], [2.251, 5.004, 8.944], [7.91, 5.144, 8.394], [10.358, 6.581, 12.144], [3.472, 9.816, 8.425], [0.068, 9.525, 9.939], [3.267, 4.051, 15.463], [8.488, 9.378, 16.566], [1.456, 9.471, 23.552], [8.306, 5.974, 19.95], [3.304, 7.577, 17.914], [0.327, 2.419, 19.636], [8.322, 4.204, 17.983], [6.698, 5.973, 23.555], [5.536, 1.0, 17.117], [5.593, 5.993, 19.722], [1.77, 7.721, 21.735], [9.513, 9.476, 23.502], [9.51, 5.98, 23.51], [2.349, 2.26, 16.135], [0.263, 8.059, 15.235], [5.551, 0.723, 23.124], [4.3, 4.23, 21.542], [8.142, 5.976, 22.033], [5.681, 9.678, 19.234], [7.051, 5.884, 18.314], [4.3, 0.723, 21.537], [7.026, 4.225, 21.739], [9.747, 4.142, 19.429], [7.025, 0.724, 21.739], [5.641, 2.53, 19.347], [4.256, 5.983, 23.5], [3.052, 5.844, 19.833], [0.354, 5.905, 19.673], [5.554, 4.225, 23.127], [9.445, 0.837, 19.396], [7.024, 7.725, 21.742], [4.466, 4.266, 19.328], [1.774, 0.723, 21.735], [9.553, 0.725, 21.549], [9.512, 2.474, 23.504], [6.699, 9.475, 23.555], [1.771, 4.227, 21.729], [2.888, 9.472, 22.019], [4.257, 9.476, 23.492], [4.573, 0.851, 19.432], [6.985, 2.682, 17.582], [0.308, 0.723, 23.13], [9.552, 4.227, 21.55], [5.55, 7.724, 23.128], [3.198, 4.286, 17.656], [0.308, 4.224, 23.131], [1.971, 5.985, 15.902], [0.306, 7.722, 23.133], [8.791, 9.409, 19.816], [1.455, 5.97, 23.553], [7.962, 0.926, 18.018], [1.455, 2.477, 23.546], [5.782, 4.446, 17.657], [6.158, 7.686, 17.816], [1.778, 2.409, 18.205], [2.891, 5.974, 22.022], [8.14, 9.475, 22.031], [4.258, 2.475, 23.491], [1.815, 5.97, 18.208], [6.699, 2.474, 23.551], [3.196, 0.806, 18.001], [2.694, 9.623, 16.162], [8.143, 2.474, 22.03], [4.639, 7.817, 19.366], [2.89, 2.476, 22.017], [8.376, 2.521, 19.965], [3.089, 2.588, 19.826], [9.553, 7.722, 21.549], [0.733, 7.901, 18.235], [8.903, 7.6, 15.8], [9.634, 7.551, 19.424], [4.3, 7.723, 21.539], [3.796, 0.775, 15.766], [2.06, 9.448, 17.988], [4.353, 5.435, 14.24], [3.872, 7.672, 15.531], [6.629, 2.206, 13.935], [0.712, 4.178, 17.9], [8.385, 2.386, 12.894], [9.512, 3.743, 14.516], [9.696, 10.459, 14.699], [1.215, 1.733, 9.989], [5.536, 9.373, 15.513], [6.716, 9.768, 17.336], [9.812, 5.76, 15.361], [4.67, 2.653, 14.955], [8.703, 6.955, 17.698], [7.527, 8.017, 14.44], [0.601, 0.452, 18.166], [7.443, 2.86, 15.671]]}, "structure_after_r2SCAN": {"cell_angstrom": [10.5, 10.5, 29.0], "elements": "O O O O Si Si O Si Si Si Si O O Si O O O O Si O O O Si O O O Si Si O Si Si Si Si O O O O Si O O O Si O Si O O O O Si O O O O O O Si Si O Si O O O O O Si O O O O Si O O Hf O O O O O O O O O O O O O O Hf O Hf O Hf O O Hf O O O O O Hf Hf O Hf O O O O O Hf O Hf Hf Hf O Hf O Hf O Hf O O O O O O Hf Hf Hf O Hf O O O Hf Hf Hf O O O O Hf Hf O Zr Zr O Na Zr O O Na Na Na O Zr O O O O O O", "tags": "111001101011111101001001001001000101011101111011100000110100111010100101112111121122211222112212121121212222222112221212121211122212112121121112111111111111111111", "positions_angstrom": [[1.479, 3.982, 11.191], [0.979, 6.315, 13.188], [1.917, 3.801, 13.856], [1.158, 9.436, 7.522], [10.282, 9.322, 8.329], [4.816, 5.068, 12.649], [3.114, 9.313, 19.554], [3.871, 9.848, 6.837], [2.361, 3.345, 12.383], [7.702, 5.45, 6.788], [4.226, 0.067, 9.641], [4.67, 6.271, 11.536], [0.702, 6.434, 10.668], [0.753, 6.426, 14.794], [3.552, 0.164, 13.654], [9.865, 0.262, 12.319], [6.388, 6.367, 6.589], [2.045, 1.761, 12.215], [8.786, 3.986, 9.181], [4.925, 8.612, 6.667], [10.275, 4.561, 9.238], [4.45, 1.598, 9.158], [5.206, 7.167, 7.35], [7.283, 0.257, 14.236], [5.641, 7.363, 8.915], [8.546, 9.056, 5.749], [6.613, 9.277, 14.024], [4.771, 2.083, 7.645], [7.656, 3.997, 6.054], [1.073, 5.006, 10.021], [1.164, 9.407, 5.911], [3.706, 4.853, 8.245], [9.131, 0.048, 6.152], [4.908, 4.942, 9.362], [3.899, 6.18, 7.309], [7.904, 3.888, 10.547], [9.299, 10.493, 7.781], [7.658, 5.071, 11.603], [7.805, 0.452, 10.973], [6.451, 4.564, 12.66], [9.624, 7.906, 7.868], [0.062, 9.495, 11.586], [7.032, 6.283, 10.75], [8.963, 1.458, 11.56], [5.632, 9.976, 10.085], [0.422, 7.996, 5.503], [3.229, 0.06, 10.865], [6.131, 9.252, 12.474], [5.543, 6.262, 10.116], [3.931, 3.467, 7.413], [6.352, 2.299, 7.513], [4.395, 0.877, 6.602], [0.125, 0.099, 5.445], [2.744, 9.601, 5.652], [9.831, 8.125, 12.058], [2.648, 0.243, 12.36], [9.46, 7.758, 6.232], [1.522, 9.563, 12.293], [7.792, 2.586, 6.859], [8.871, 6.288, 6.012], [9.8, 2.19, 10.464], [5.71, 1.325, 12.18], [9.079, 5.582, 12.234], [8.246, 1.367, 5.87], [6.334, 0.025, 11.454], [8.867, 2.793, 8.07], [3.918, 3.793, 12.146], [2.251, 5.004, 8.944], [7.91, 5.144, 8.394], [10.366, 6.602, 12.045], [3.472, 9.816, 8.425], [0.079, 9.544, 9.933], [3.288, 3.957, 15.311], [8.488, 9.266, 16.333], [1.417, 9.346, 23.255], [8.265, 5.864, 19.657], [3.269, 7.461, 17.652], [0.287, 2.296, 19.376], [8.318, 4.131, 17.7], [6.659, 5.847, 23.258], [5.507, 0.869, 16.994], [5.569, 5.873, 19.454], [1.731, 7.595, 21.438], [9.474, 9.35, 23.205], [9.471, 5.855, 23.212], [2.345, 2.152, 15.911], [0.307, 7.99, 15.085], [5.512, 0.598, 22.826], [4.262, 4.105, 21.245], [8.104, 5.851, 21.736], [5.664, 9.539, 19.006], [7.003, 5.774, 18.029], [4.261, 0.598, 21.24], [6.987, 4.1, 21.442], [9.729, 4.037, 19.139], [6.986, 0.599, 21.442], [5.611, 2.415, 19.151], [4.217, 5.858, 23.203], [3.029, 5.736, 19.568], [0.314, 5.791, 19.397], [5.515, 4.099, 22.83], [9.433, 0.698, 19.105], [6.985, 7.599, 21.444], [4.449, 4.145, 19.077], [1.734, 0.598, 21.438], [9.514, 0.599, 21.252], [9.473, 2.349, 23.207], [6.66, 9.349, 23.258], [1.732, 4.102, 21.432], [2.849, 9.347, 21.722], [4.218, 9.35, 23.195], [4.558, 0.72, 19.142], [7.025, 2.56, 17.467], [0.269, 0.597, 22.833], [9.513, 4.102, 21.253], [5.511, 7.598, 22.83], [3.171, 4.175, 17.432], [0.27, 4.098, 22.833], [1.985, 5.894, 15.724], [0.267, 7.596, 22.836], [8.75, 9.283, 19.527], [1.416, 5.844, 23.256], [7.958, 0.763, 17.749], [1.416, 2.351, 23.249], [5.759, 4.294, 17.414], [6.1, 7.566, 17.546], [1.74, 2.278, 17.954], [2.852, 5.849, 21.724], [8.102, 9.349, 21.734], [4.219, 2.35, 23.194], [1.785, 5.865, 17.957], [6.66, 2.349, 23.254], [3.14, 0.675, 17.75], [2.728, 9.503, 15.908], [8.104, 2.349, 21.732], [4.605, 7.694, 19.096], [2.851, 2.35, 21.72], [8.317, 2.404, 19.616], [3.057, 2.461, 19.55], [9.514, 7.596, 21.252], [0.696, 7.788, 17.982], [8.918, 7.528, 15.53], [9.586, 7.432, 19.127], [4.261, 7.598, 21.242], [3.812, 0.689, 15.606], [2.03, 9.314, 17.694], [4.377, 5.388, 14.168], [3.916, 7.55, 15.309], [6.626, 2.166, 13.794], [0.688, 4.05, 17.632], [8.421, 2.382, 12.82], [9.541, 3.635, 14.46], [9.556, 10.599, 14.698], [1.281, 1.682, 9.853], [5.553, 9.272, 15.294], [6.706, 9.63, 17.104], [9.845, 5.691, 15.144], [4.709, 2.576, 14.813], [8.652, 6.856, 17.407], [7.527, 7.936, 14.185], [0.558, 0.342, 17.859], [7.485, 2.688, 15.546]]}, "run_times": ["melt and quench of 2 cells with the learned potential PET-MAD, 64 runs (162 atoms): 2,088 to 6,656 s each on 4 vCPUs (AMD EPYC, Intel Xeon).", "r²SCAN relaxation, 127 runs (162 atoms): 109 to 982 s each on 16 vCPUs (AMD EPYC, Intel Xeon).", "HSE06 single point, 4 runs (162 atoms): 477 to 1,001 s each on 16 vCPUs (AMD EPYC, Intel Xeon)."]}